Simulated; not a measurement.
{"formula": "MgSiO3", "space_group": "R-3", "property": "the elastic constants, and the bulk, shear and Young's moduli", "method": {"name": "small strains, starting from the crystal as relaxed in revPBE+D3", "program": "our DFT code", "run_in": "revPBE+D3", "as_run": ["Our DFT code strained the relaxed crystal, in revPBE+D3."], "in_general": "The cell is strained slightly along each independent direction, its atoms are relaxed, and the elastic constants are read from the stresses, in the ground state's own method and magnetic order. The moduli are Hill's means for a dense polycrystal at 0 K. They say how a perfect crystal gives at first, and nothing of when it yields or breaks. Our DFT code, VASP or ABINIT gives the forces and stresses, and our own scripts fit the constants to them. Outside our DFT code they also relax the atoms, and they correct VASP's stress for its cutoff."}, "notes": ["Our DFT code strained the relaxed crystal, in revPBE+D3."], "values": {"bulk_modulus_in_GPa": 200, "shear_modulus_in_GPa": 127, "Young's_modulus_in_GPa": 315}, "structure": {"cell": {"a": 4.747, "c": 13.558}, "sites": [["Mg", "6c", 0, 0, 0.14], ["Si", "6c", 0, 0, 0.3424], ["O", "18f", 0.011, 0.3804, 0.9258]], "relaxed_in": "revPBE+D3", "starting_structure": "a calculated one from the Materials Project"}, "notes_on_the_results": {"notes": ["Elastic constants in GPa (atoms relaxed under strains of about 1%, x along a and y in the plane of a and b): C₁₁ = 435, C₁₂ = 142, C₁₃ = 78.2, C₃₃ = 357, C₄₄ = 106, C₁₄ = 15.4, C₁₅ = 28.1.", "A polycrystal, by Hill's mean: bulk modulus 200 GPa, shear modulus 127 GPa, Young's modulus 315 GPa, Poisson's ratio 0.24."]}, "run_times": {"this_calculation": ["Our DFT code, revPBE+D3 relaxation in a fixed cell for the elastic constants, 4 runs (10 atoms, 6×6×6 k-mesh, 5 steps): 6 to 12 s each on 16 vCPUs, summing to 30 s."]}}